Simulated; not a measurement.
{"formula": "Al(OH)3", "space_group": "P2_1/c", "property": "relaxed structure and formation energy", "method": {"name": "r²SCAN+rVV10", "program": "dft", "known_error": "On layered crystals in our tests, it missed measured formation enthalpies by 0.08 eV per atom and volumes by 1.9% on average. Its competing phases and elements may have used any of our builds. Put on one zero, their energies agreed within 0.13 meV per atom in nine of ten, but about one magnetic run in fifty ended in another state."}, "notes": ["A learned potential took the relaxation's first steps, and DFT finished it. No distortion of lower symmetry was looked for, except any that an order of spins or orbitals brings, so the crystal may be unstable against one.", "The hull is built from a list of measured and predicted phases of these elements, in the same method. Most of those were relaxed by a learned potential and then loosely by DFT, which in a few left the potential's cell as it was.", "The formation energy leaves out zero-point energy, which matters with so much hydrogen.", "A label such as Al1 counts that element's sites, in the structure's order.", "The formation energy is relative to fcc Al, O₂ molecules and H₂ molecules.", "A real form can lie above another if it is made at high pressure or temperature. DFT can also misrank two forms, as r²SCAN puts rutile above anatase, and hcp Co above bcc.", "The gap in r²SCAN+rVV10 is typically 20 to 30% too narrow, by our tests."], "structure": {"cell": {"a": 5.026, "b": 8.605, "c": 10.503, "beta": 118.28}, "sites": [["Al", "4e", 0.0298, 0.1653, 0.5035], ["Al", "4e", 0.4635, 0.6678, 0.4966], ["O", "4e", 0.1627, 0.6929, 0.8826], ["O", "4e", 0.2453, 0.1765, 0.3954], ["O", "4e", 0.2436, 0.5097, 0.1131], ["O", "4e", 0.2535, 0.6721, 0.6087], ["O", "4e", 0.2603, 0.0114, 0.8877], ["O", "4e", 0.3389, 0.1913, 0.1178], ["H", "4e", 0.0263, 0.7319, 0.7862], ["H", "4e", 0.0593, 0.0395, 0.8708], ["H", "4e", 0.2579, 0.5057, 0.2091], ["H", "4e", 0.2935, 0.0957, 0.1509], ["H", "4e", 0.3333, 0.0802, 0.3849], ["H", "4e", 0.386, 0.7044, 0.7084]], "relaxed_in": "r²SCAN+rVV10", "before_relaxation": {"source": "a measured one from the Crystallography Open Database", "space_group": "P2_1/c", "cell": {"a": 5.063, "b": 8.672, "c": 10.679, "beta": 118.04}, "sites": [["Al", "4e", 0.011, 0.1642, 0.4996], ["Al", "4e", 0.4659, 0.6685, 0.4985], ["O", "4e", 0.1707, 0.6943, 0.8829], ["O", "4e", 0.241, 0.1747, 0.3988], ["O", "4e", 0.2424, 0.5072, 0.1125], ["O", "4e", 0.2447, 0.6746, 0.602], ["O", "4e", 0.2708, 0.0072, 0.8889], ["O", "4e", 0.3313, 0.1938, 0.1142], ["H", "4e", 0.0425, 0.725, 0.7883], ["H", "4e", 0.0649, 0.0343, 0.8715], ["H", "4e", 0.2587, 0.502, 0.206], ["H", "4e", 0.2925, 0.1006, 0.1523], ["H", "4e", 0.3281, 0.0833, 0.3883], ["H", "4e", 0.3902, 0.6966, 0.7064]]}}, "values": {"formation_energy_eV_per_atom": -1.914, "energy_above_hull_meV_per_atom": 12, "cohesive_energy_eV_per_atom": 4.67, "band_gap_eV": 6.05, "gap_is_direct": false, "least_direct_gap_eV": 6.07, "density_g_per_cm3": 2.59, "volume_Å3_per_atom": 7.14, "magnetic_order": "none", "dimensions_of_bonding": 2, "is_polar": false, "nearest_neighbours_Å": {"O–H": 0.96, "Al–O": 1.85}, "neighbours": {"Al1 and Al2": "6 O at 1.85 to 1.95 Å [AlO₆ octahedron, angles 79 to 96°]", "O1, O2, O3, O4, O5 and O6": "1 H at 0.96 to 0.98 Å and 2 Al at 1.85 to 1.95 Å (Al–O–Al 96 to 101°)", "H1, H3 and H6": "1 O at 0.97 to 0.98 Å, facing 1 O at 1.88 to 1.91 Å (O–H···O 167 to 176°)", "H2 and H5": "1 O at 0.97 Å, facing 1 O at 2.03 to 2.20 Å (O–H···O 136 to 156°)", "H4": "1 O at 0.96 Å, facing 1 O at 2.34 Å (O–H···O 142°)"}, "shortest_distances_of_other_pairs_Å": {"Al–Al": 2.86}, "lowest_mixture_of_other_formulas": [{"formula": "AlO(OH)", "space_group": "Pnma", "share_of_atoms": 0.571, "formation_energy_eV_per_atom": -2.55, "structure_is_from": "the Materials Project"}, {"formula": "H2O", "space_group": "R-3", "share_of_atoms": 0.429, "formation_energy_eV_per_atom": -1.067, "structure_is_from": "the Materials Project"}], "energy_above_that_mixture_meV_per_atom": 0}, "measured": ["Measured at 4 K: a = 5.063 Å, b = 8.672 Å, c = 10.679 Å and β = 118.04° (Zigan et al., Zeitschrift für Kristallographie 148, 255, 1978; COD 9016646). The relaxed volume is 3.3% smaller. In the measured cell, the relaxed fractional coordinates put every atom within 0.10 Å of its measured place.", "Measured: cohesive energy 716.42 kcal/mol (enthalpy of atomisation at 298.15 K).", "Measured: density 2.53 g/cm³ (bayerite (β), monoclinic).", "Measured: density 2.4 g/cm³ (gibbsite, specific gravity).", "Measured: density 2420 kg/m³ (gibbsite, γ, 293 K).", "Measured: formation enthalpy -1288.2 kJ/mol (bayerite, 298 K).", "Measured: formation enthalpy -2567.7 kJ/mol for Al2O3(H2O)3 (hydrargillite (gibbsite), 298 K).", "Measured: formation enthalpy -2586.5 kJ/mol for Al2O3(H2O)3 (monoclinic, 298 K).", "Measured: volume 7.64 Å³/atom (diffraction)."], "notes_on_the_results": {"notes": ["Through its 6 O, each Al shares edges with 3 Al.", "The strongest bonds, judged by their lengths, form layers, and the shortest contact between those is O–H at 1.88 Å. Between atoms other than H it is O–O at 2.85 Å.", "The crystal lies 12 meV per atom above another structure of this formula, one from the Materials Project in space group P2_12_12_1. That structure has a formation energy of −1.926 eV per atom and 6.6 Å³ per atom, and is listed with 28 atoms in its primitive cell. On its own mesh of k-points, that structure's gap is 6.7 eV in r²SCAN+rVV10. The Materials Project or the COD lists a sample in that space group.", "No moments survive from a start with parallel spins.", "The band gap is indirect, from a point near k = (0.01, 0.02, 0.29) to Γ. At their nearest, the two edges' k-points lie 0.21 Å⁻¹ apart. The least direct gap lies at Γ. Here k is in the reciprocal axes of the conventional cell."]}, "run_times": {"relaxation_and_ground_state": ["The learned potential PET-MAD, first guess at the structure, which DFT may not use (56 atoms): 24 s on 4 vCPUs (AMD EPYC).", "r²SCAN+rVV10 single point (56 atoms, 24 k-points, spin-polarised): 11 s on 16 vCPUs (AMD EPYC).", "r²SCAN+rVV10 relaxation, 2 runs (56 atoms): 13 s (24 k-points, 8 steps) and 13 s (90 k-points, 2 steps) on 16 vCPUs (AMD EPYC).", "r²SCAN+rVV10 single point with band energies, 3 runs (56 atoms, 24 k-points): from 8 s (bands at 17 k-points) to 10 s (bands at 47 k-points) on 16 vCPUs (AMD EPYC), summing to 27 s.", "Together these used 19 vCPU-minutes."]}}